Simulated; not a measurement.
{"formula": "ScFe3B2", "space_group": "P6/mmm", "property": "relaxed structure and formation energy", "method": {"name": "r²SCAN", "program": "dft", "known_error": "On magnetic metals in our tests, it missed measured formation enthalpies by 0.08 eV per atom and volumes by 2% on average. Its competing phases and elements may have used any of our builds. Put on one zero, their energies agreed within 0.13 meV per atom in nine of ten, but about one magnetic run in fifty ended in another state."}, "notes": ["A learned potential took the relaxation's first steps, and DFT finished it. No distortion of lower symmetry was looked for, except any that an order of spins or orbitals brings, so the crystal may be unstable against one.", "The hull is built from a list of measured and predicted phases of these elements, in the same method. Most of those were relaxed by a learned potential and then loosely by DFT, which in a few left the potential's cell as it was.", "In our tests the cohesive energies of 22 transition metals missed by 0.4 eV per atom on average, and a compound carries its elements' errors in proportion.", "The states at the Fermi level are averaged over about 0.1 eV.", "The formation energy is relative to hcp Sc (ferromagnetic in r²SCAN, unlike the real metal; the moments lower that metal by about 40 meV per Sc atom), ferromagnetic bcc Fe and α-rhombohedral B.", "Our list of phases has no other structure of this formula, so none was compared.", "r²SCAN puts the magnetic metals Cr, Fe and Co too low in energy beside many of their compounds, so one that has been made can seem unstable, most of all where that element is among its competing phases. In our tests, the formation energies of CoSb, Co₂P, Zr₂Co, HfCo₂, FeGe, FeSi and Cr₃Si lay about 0.1 to 0.2 eV per atom above measured ones, but those of Pt's alloys with Cr or Fe (CrPt₃, FePt, FePt₃ and Fe₃Pt) lay about as far below.", "r²SCAN can give a metal moments that are too large, or that the real one lacks, and can choose the wrong order."], "caution": "Some of these results are doubtful; see the notes after them.", "values": {"formation_energy_eV_per_atom": -0.293, "energy_above_hull_meV_per_atom": 158, "cohesive_energy_eV_per_atom": 5.36, "band_gap_eV": 0.0, "states_at_fermi_level_per_eV_per_atom": 0.41, "unenhanced_sommerfeld_coefficient_mJ_per_K2_per_mol_of_atoms": 0.96, "density_g_per_cm3": 6.06, "volume_Å3_per_atom": 10.69, "magnetic_order": "ferromagnetic", "kind_of_order_is_decided_in_this_method": false, "net_moment_μB_per_formula_unit": 4.69, "dimensions_of_bonding": 3, "is_polar": false, "nearest_neighbours_Å": {"Fe–B": 2.11, "Sc–B": 2.79}, "neighbours": {"Sc": "6 B at 2.79 Å, 12 Fe at 2.89 Å and 2 Sc at 3.16 Å", "Fe": "4 B at 2.11 Å, 4 Fe at 2.42 Å and 4 Sc at 2.89 Å", "B": "6 Fe at 2.11 Å and 3 Sc at 2.79 Å [BFe₆Sc₃ tricapped trigonal prism]"}, "lowest_mixture_of_other_formulas": [{"formula": "ScB2", "space_group": "P6/mmm", "share_of_atoms": 0.5, "formation_energy_eV_per_atom": -0.903, "structure_is_from": "the Materials Project"}, {"formula": "Fe", "share_of_atoms": 0.5}], "energy_above_that_mixture_meV_per_atom": 158}, "structure": {"cell": {"a": 4.84, "c": 3.163}, "sites": [["Sc", "1a", 0, 0, 0], ["Fe", "3g", 0.5, 0, 0.5], ["B", "2c", "1/3", "2/3", 0]], "relaxed_in": "r²SCAN", "before_relaxation": {"source": "a calculated one, made by putting other elements into a structure from the Materials Project or the Crystallography Open Database and relaxing it with the learned potential PET-OMat", "space_group": "P6/mmm", "cell": {"a": 4.996, "c": 2.919}, "sites": [["Sc", "1a", 0, 0, 0], ["Fe", "3g", 0.5, 0, 0.5], ["B", "2c", "1/3", "2/3", 0]]}}, "notes_on_the_results": {"notes": ["The magnetic order is undecided, since the lowest states are too close to rank with confidence."]}, "run_times": {"relaxation_and_ground_state": ["r²SCAN single point, 8 runs (spin-polarised): from 5 s (6 atoms, 200 k-points) to 60 s (12 atoms, 512 k-points, light settings) on 4 vCPUs, summing to 3.6 min.", "r²SCAN relaxation, 6 runs (spin-polarised): from 16 s (6 atoms, 1,600 k-points, 6 steps) to 2.3 min (12 atoms, 360 k-points, 10 steps) on 4 vCPUs, summing to 5.4 min.", "r²SCAN relaxation (12 atoms, 800 k-points, spin-polarised, 4 steps): 4 s on one H100 GPU.", "r²SCAN single point, 20 runs: from 4 s (6 atoms, 832 k-points, light settings) to 75 s (24 atoms, 400 k-points, spin-polarised) on 4 vCPUs, summing to 7.2 min.", "r²SCAN single point with band energies (6 atoms, 1,600 k-points, bands at 282 k-points, spin-polarised): 12 s on 4 vCPUs (AMD EPYC 9R45).", "Together these used 65 vCPU-minutes and 4 s of an H100."]}}